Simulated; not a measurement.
{"formula": "SrCaSn", "space_group": "Pnma", "property": "point defect", "of": {"defect": "La on Ca's site"}, "method": {"name": "DD-RSH-CAM supercell at one k-point, with the atoms held where r²SCAN left them after a search in PBEsol, and corrected for its size", "program": "VASP 6.6.1, with our DFT code for the band gap and the permittivities, and pydefect 0.10.1 for the correction", "known_error": "Seventeen donors' levels were 0.19 eV from measured ones on average, but the six deeper than 0.1 eV were 0.4 off and the worst 1.7."}, "notes": ["Charges from +1 to −1 were calculated, in a supercell of 48 atoms whose images lie 12.8 Å apart. There, at one mean-value k-point, away from Γ, VASP relaxed ten defect structures with PBEsol, and then, with r²SCAN, the best at each charge that the defect held. A relaxation stops, often at its first step in the second functional, once it is predicted to gain under 4 meV more in the first or 8 meV in the second, and that gain is counted. One that runs out of steps may have up to 50 meV left. The size correction (after Kumagai and Oba) uses a static permittivity of 22 to 23 by axis.", "VASP then ran DD-RSH-CAM on two of the defect's structures and on the perfect cell, with the atoms held. Those are the states that were stable in r²SCAN or might become so, with any other spin that lay lowest in PBEsol but that neither of the two could hold, and the hybrid hasn't tested any other charge. The valence-band top is the perfect cell's highest level, moved by r²SCAN's step from its k-point to the true top, and the gap of 0.6 eV is DD-RSH-CAM's by our DFT code. These values leave out spin–orbit coupling, which narrows the ground state's gap by 0.04 eV. DD-RSH-CAM's share of exact exchange falls from 100% at short range to 8% at long range, which is the inverse of the crystal's electronic permittivity, and is half way between at 0.4 Å.", "Only the nearest neighbours are listed, so longer bonds may be left out.", "A shallow level's depth isn't the hybrid's own, since the model takes its mass and permittivity from the study in r²SCAN."], "caution": "Some of these results are doubtful; see the notes after them.", "structure": {"cell": {"a": 8.455, "b": 5.17, "c": 9.609}, "sites": [["Sr", "4c", 0.0211, 0.25, 0.1821], ["Ca", "4c", 0.1488, 0.25, 0.5714], ["Sn", "4c", 0.2652, 0.25, 0.8916]], "relaxed_in": "r²SCAN", "starting_structure": "a measured one from the Crystallography Open Database"}, "values": {"host_band_gap_eV": 0.61, "stable_charges": [1, 0], "transition_levels": [{"charges": "+1/0", "above_valence_band_eV": 0.61, "below_conduction_band_eV": 0.0, "kind": "shallow donor"}]}, "ground_state": {"method": "r²SCAN", "program": "our DFT code", "energy_above_hull_meV_per_atom": 0, "magnetic_order": "none"}, "notes_on_the_results": {"notes": ["As the Fermi level rises through the gap, the defect's charge goes from +1 to 0. (+1/0) is shallow: no deeper state of its electron was found, and a hydrogen-like model with a calculated band mass of 0.27 free-electron masses binds it by under 0.01 eV. No negative state was found to be stable in the gap.", "Counting from the valence-band top, the study from r²SCAN's energies, in HSE06's gap of 0.7 eV, has (+1/0) shallow, under 0.01 eV from the conduction-band bottom by a hydrogen-like model.", "At a charge of +1, it has 4 Sn at 3.20 to 3.23 Å, 3 Sr at 3.83 to 3.98 Å and 2 Ca at 3.94 Å, where Ca had 4 Sn at 3.19 to 3.26 Å, 3 Sr at 3.79 to 3.89 Å and 2 Ca at 3.86 Å.", "Where La has a partly filled d or f shell, its levels are less sure, since its structures and spins come from semilocal functionals, and a hybrid too can misplace such a shell. At a charge of −1 the extra electrons spread widely from each of the search's usual starting structures that settled in PBEsol, whose conduction band lies too low. So four distorted starting structures were relaxed again at a k-point where that band lies 0.21 eV higher. None gave a settled structure with those electrons localised in the gap. A DX centre isn't ruled out.", "The remaining notes are on the crystal's structure and ground state.", "At its size, the gap in r²SCAN is typically 20 to 40% too narrow, by our tests, and can be under half the real one."]}, "run_times": {"this_property": ["Our DFT code, r²SCAN DFPT permittivity and Born charges with their ground state (12 atoms, 90 k-points, further k-points of its own for the field's response): 88 s on 16 vCPUs (AMD EPYC).", "Our DFT code, RPA@r²SCAN dielectric matrix at one q-point with its ground state (12 atoms, 2 k-points, 1,752 empty bands, 150 eV screening cutoff): 1.7 min on 16 vCPUs (Intel Xeon).", "Our DFT code, DD-RSH-CAM single point (12 atoms, 54 k-points): 92 s on 32 vCPUs (Intel Xeon).", "Our DFT code, DD-RSH-CAM's screened stand-in single point with band energies (12 atoms, 54 k-points, bands at 4 k-points): 1.9 min on 32 vCPUs (AMD EPYC).", "Our DFT code, r²SCAN single point, 2 runs (12 atoms): 11 s (24 k-points) and 19 s (90 k-points) on 4 vCPUs (AMD EPYC).", "Our DFT code, HSE06 single point with band energies (12 atoms, 54 k-points, bands at 4 k-points): 2.5 min on 32 vCPUs (AMD EPYC).", "Our DFT code, r²SCAN single point with band energies (12 atoms, 54 k-points, bands at 4 k-points): 13 s on 4 vCPUs (AMD EPYC).", "Our DFT code, r²SCAN DFPT Γ-point phonons, permittivity and Born charges with their ground state (12 atoms, 90 k-points, further k-points of its own for the field's response): 2.3 min on 16 vCPUs (AMD EPYC).", "pydefect, finite-size charge corrections, 10 runs: 2 to 3 s each on 4 vCPUs (AMD EPYC), summing to 23 s.", "Its runs, timed or not, include those on the perfect crystal, and the semilocal search for the defect's structures."]}}